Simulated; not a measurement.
{"formula": "Mg2Ag6Al", "space_group": "P4_2/mnm", "property": "orbital make-up of the electronic states", "method": {"name": "r²SCAN, with Löwdin's projections of the states", "program": "our DFT code", "known_error": "In our tests on 61 crystals, our DFT code and VASP agreed within 0.05 eV on a centre and 1 point on a share nine times in ten, but another choice of orbitals often changes a share by 10 to 60% of itself, and typically moves a centre by 0.1 eV, or by 0.3 for an early metal's d and 0.7 for a metal's p."}, "notes": ["Our DFT code projects the states on free atoms' orbitals, made orthogonal by Löwdin's method, and our own script averages over energy, so counts and shares are approximate.", "A shell's centre is the mean energy of the middle 80% of its filled states, over all its element's atoms, and its marks are the means around their 10% and 90% points. Its count includes its share of the bonds, so a formally empty shell has one too.", "Energies are from the Fermi level, and states are counted down to −12 eV, or −17 for Al 3p. A shell may have gaps between its marks, so its centre is a mean and needn't be a level. Weight in a distant band can pull a mark far out, and the centre too.", "Densities of states are of both spins, and are converged to about 5%, except beside narrow peaks and in dips. Those at the Fermi level are averaged over about 0.1 eV, so beside a steep edge they take in its tail."], "caution": "Some of these results are doubtful; see the notes after them.", "structure": {"cell": {"a": 8.412, "c": 4.353}, "sites": [["Mg", "4f", 0.3024, 0.3024, 0], ["Ag", "4g", 0.3678, 0.6322, 0], ["Ag", "8i", 0.0275, 0.6688, 0], ["Al", "2a", 0, 0, 0]], "relaxed_in": "r²SCAN", "starting_structure": "a calculated one from the Alexandria database"}, "values": {"filled_shells": {"Ag 4d": {"electrons_per_atom": 9.8, "centre_eV": -5.32, "lower_mark_eV": -6.4, "upper_mark_eV": -4.2}, "Al 3p": {"electrons_per_atom": 3.0, "centre_eV": -3.34, "lower_mark_eV": -6.7, "upper_mark_eV": -0.6}}, "states_at_the_fermi_level_per_eV_per_atom": 0.22, "mean_states_per_eV_per_atom_in_ranges_from_the_fermi_level": {"−1.5 to 0 eV": 0.27, "−0.3 to 0 eV": 0.24, "0 to 0.3 eV": 0.25, "0 to 1.5 eV": 0.24}, "shares_at_the_fermi_level_percent": {"Al 3p": 23, "Ag 4d": 9, "the rest": 68}, "states_at_the_fermi_level_per_eV_per_atom_of_its_element": {"Ag 4d": 0.031, "Al 3p": 0.45}}, "ground_state": {"method": "r²SCAN", "program": "our DFT code", "energy_above_hull_meV_per_atom": 2, "magnetic_order": "none"}, "notes_on_the_results": {"notes": ["Within 1.5 eV of the Fermi level the density of states, per eV and atom and averaged over about 0.1 eV, is highest (0.33) at −1.10 eV. Within 1.5 eV of the Fermi level it is lowest (0.18) at +1.05 eV.", "The rest of the states lies in shells that aren't named, such as most elements' outer s, or in no orbital, as between the atoms. At the Fermi level it is so large that the named shells are a poor description. Most metals' empty p shells aren't projected on, so their neighbours' counts and shares take in part of that weight."]}, "run_times": {"this_property": ["Our DFT code, r²SCAN single point with density of states (18 atoms, 200 k-points, 960-point k-mesh for the density of states): 34 s on 16 vCPUs (AMD EPYC)."]}}